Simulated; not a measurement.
{"material": "amorphous Al₉₅Ta₅ oxide", "family": "amorphous high-κ oxides", "design": {"base": "Al", "second": "Ta", "second_percent": 5, "third": null, "third_percent": 0, "fourth": null, "fourth_percent": 0, "nitrogen": 0}, "nominal_atomic_percent": {"Al": 37.25, "O": 60.78, "Ta": 1.96}, "method": "One cell of this glass, which learned potentials quenched from the melt and DFT then relaxed. One cell's values scatter about the glass's. Springs kept the hot anions from pairing. So fast a quench leaves more disorder than a real glass has, and the composition may really crystallise or unmix. VASP then calculated the cells in r²SCAN+rVV10 at one k-point, without spin. A cell counts as relaxed if no force is over 0.15 eV/Å. A learned potential proposes how the ions follow a strain or a field, and directions in which it slides are pinned. That can leave one cell's modulus a fifth too high. The moduli are Voigt's averages, an upper bound. Neighbours are counted within 1.32 times the cation's usual distance to its three nearest anions, and their means are over the cations. The mean bond length averages each kind of bond's median. The formation energy is from the elements' crystals and molecules, whose runs had their own cutoff and k-meshes, with no correction. The electrons' responses are plain r²SCAN's. The spectrum is of independent electrons on a finer mesh, with the empty bands raised by HSE06's shift. Tauc's line is fitted where α is 30,000 to 200,000 per cm, and no gap is given where it ends well below the cells' lowest transitions. The index is at 633 nm, from ε∞ in a finite field, with that spectrum's dispersion.", "check_against_measurements": {"summary": "Against measurements on dense films and bulk glasses of oxides and oxynitrides, this method's mean error, and its root-mean-square error in a change, were: density 1% low and 5% (45 cases); Young's modulus 18% low and 21% (29 cases); index 1% high and 3% (34 cases); dielectric constant κ 3% low and 37% (76 cases); Tauc gap 13% low and 23% (31 cases, and 1 with no value). Over amorphous materials of all sorts, they were 1% high and 2% for 50 bond lengths, and 1% high and 13% for 53 coordination numbers. No formation energy or thermal conductivity was compared.", "properties": {"density": {"bar": "met", "least_change_taken_as_resolved": "12%"}, "Young's modulus": {"bar": "missed, with an error in a change of 21% (23% among films), against a bar of 11% and 64% for predicting no change", "least_change_taken_as_resolved": "26%"}, "refractive index": {"bar": "missed, with an error in a change of 4.1% among films, against a bar of 3.5% and 19% for predicting no change", "least_change_taken_as_resolved": "7%"}, "dielectric constant κ": {"bar": "missed, with an error in a change of 37% (45% among films), against a bar of 15% and 90% for predicting no change", "least_change_taken_as_resolved": "57%"}, "Tauc gap": {"bar": "missed, with an error in a change of 23%, against a bar of 9% and 39% for predicting no change", "least_change_taken_as_resolved": "26%"}, "mean bond length": {"bar": "missed, with an error in a change of 2.7% among films, against a bar of 2% and 22% for predicting no change", "least_change_taken_as_resolved": "4%"}, "mean coordination number": {"bar": "missed, with an error in a change of 13% (15% among films), against a bar of 10% and 69% for predicting no change", "least_change_taken_as_resolved": "17%"}}}, "atoms_in_the_cell": {"Al": 38, "O": 62, "Ta": 2}, "density_g_per_cm3": 3.518, "youngs_modulus_gpa": 153.417, "mean_coordination": 4.625, "mean_bond_length_angstrom": 1.818, "formation_energy_ev_per_atom": -3.187, "bulk_modulus_gpa": 118.358, "shear_modulus_gpa": 59.743, "failures": [], "structure_from_the_learned_potential": {"cubic_cell_side_angstrom": 10.404, "positions_angstrom": {"Al": [[6.896, 3.068, 3.648], [7.752, 2.163, 6.832], [1.241, 3.327, 3.816], [10.028, 7.23, 8.279], [3.201, 5.867, 4.917], [9.354, 5.198, 3.268], [0.849, 1.401, 6.501], [0.524, 6.09, 5.204], [7.944, 9.068, 2.969], [0.9, 9.916, 1.33], [8.698, 9.387, 10.18], [1.894, 6.769, 0.248], [6.257, 0.168, 8.718], [6.171, 0.582, 1.113], [3.721, 4.024, 9.097], [4.889, 9.806, 3.252], [0.076, 4.103, 0.162], [5.848, 3.989, 0.857], [1.244, 7.843, 3.246], [7.089, 6.102, 2.493], [5.023, 5.239, 6.718], [8.183, 4.871, 8.698], [2.745, 4.047, 1.367], [0.334, 0.301, 3.949], [6.117, 7.482, 4.966], [3.916, 9.324, 0.605], [9.72, 7.143, 1.031], [1.378, 9.603, 9.114], [3.255, 0.676, 7.664], [7.795, 4.688, 5.675], [4.327, 6.657, 2.201], [7.694, 2.294, 10.079], [0.986, 4.756, 7.894], [9.455, 2.238, 2.04], [3.028, 2.998, 6.546], [5.55, 0.15, 5.719], [7.184, 7.835, 7.743], [4.235, 2.044, 3.01]], "O": [[4.865, 1.023, 4.324], [8.24, 6.458, 7.956], [0.626, 1.956, 4.65], [3.591, 7.54, 10.277], [7.784, 0.479, 0.253], [3.633, 2.529, 8.166], [6.531, 9.983, 2.55], [7.23, 0.546, 6.045], [9.442, 5.024, 5.089], [7.004, 3.056, 5.378], [3.094, 9.171, 8.068], [10.368, 9.977, 10.159], [10.315, 3.772, 2.674], [9.026, 9.776, 4.161], [4.231, 8.459, 2.173], [3.724, 6.529, 6.541], [8.0, 2.046, 2.876], [5.289, 10.083, 10.161], [1.639, 3.411, 0.23], [0.445, 5.77, 0.614], [8.635, 5.923, 1.751], [0.444, 10.162, 5.66], [7.109, 1.735, 8.47], [2.352, 9.983, 0.25], [2.458, 5.354, 8.833], [2.769, 1.346, 6.055], [1.713, 4.792, 4.658], [10.26, 6.764, 3.588], [0.515, 6.209, 6.989], [2.005, 7.199, 4.681], [6.429, 5.893, 5.886], [4.354, 0.609, 1.937], [9.22, 7.637, 9.833], [0.101, 0.885, 2.22], [5.167, 9.017, 4.861], [2.824, 5.826, 1.713], [8.047, 3.904, 7.273], [7.107, 7.544, 3.472], [9.382, 1.318, 6.841], [6.204, 2.262, 0.637], [1.49, 0.64, 8.085], [7.259, 4.201, 10.034], [7.526, 4.779, 3.598], [5.018, 0.295, 7.395], [5.019, 4.96, 8.386], [7.405, 8.351, 6.054], [1.325, 3.314, 6.978], [1.449, 9.575, 3.149], [4.001, 4.199, 5.712], [1.024, 7.949, 1.426], [5.42, 3.325, 2.738], [4.619, 6.421, 3.954], [5.732, 5.779, 1.484], [9.969, 4.624, 8.94], [1.312, 7.702, 9.075], [2.725, 2.995, 2.841], [9.725, 8.708, 7.385], [4.171, 3.895, 0.369], [8.834, 8.682, 1.552], [9.283, 2.795, 0.388], [7.522, 9.319, 8.66], [5.444, 7.7, 8.126]], "Ta": [[8.963, 9.871, 6.154], [3.633, 7.401, 8.295]]}}, "structure_relaxed_by_dft": {"cubic_cell_side_angstrom": 10.394, "positions_angstrom": {"Al": [[6.875, 3.066, 3.656], [7.742, 2.163, 6.829], [1.238, 3.328, 3.812], [10.02, 7.217, 8.27], [3.207, 5.859, 4.911], [9.345, 5.199, 3.273], [0.842, 1.406, 6.489], [0.532, 6.089, 5.201], [7.931, 9.058, 2.966], [0.901, 9.916, 1.321], [8.689, 9.372, 10.172], [1.894, 6.775, 0.265], [6.245, 0.164, 8.709], [6.175, 0.582, 1.117], [3.741, 4.009, 9.08], [4.872, 9.796, 3.254], [0.074, 4.101, 0.157], [5.84, 3.987, 0.852], [1.251, 7.849, 3.251], [7.078, 6.093, 2.499], [5.038, 5.216, 6.709], [8.174, 4.874, 8.692], [2.735, 4.038, 1.358], [0.331, 0.299, 3.945], [6.104, 7.471, 4.959], [3.915, 9.34, 0.617], [9.709, 7.131, 1.038], [1.365, 9.601, 9.09], [3.242, 0.673, 7.652], [7.795, 4.685, 5.672], [4.322, 6.654, 2.197], [7.688, 2.289, 10.074], [0.995, 4.749, 7.883], [9.442, 2.239, 2.043], [3.03, 2.989, 6.527], [5.536, 0.152, 5.715], [7.168, 7.826, 7.741], [4.223, 2.042, 3.003]], "O": [[4.867, 1.027, 4.316], [8.233, 6.457, 7.944], [0.615, 1.955, 4.639], [3.586, 7.539, 10.267], [7.784, 0.477, 0.26], [3.632, 2.516, 8.15], [6.516, 9.97, 2.55], [7.218, 0.541, 6.051], [9.441, 5.026, 5.092], [6.988, 3.053, 5.386], [3.067, 9.174, 8.043], [10.355, 9.967, 10.143], [10.3, 3.769, 2.679], [9.021, 9.763, 4.15], [4.229, 8.449, 2.17], [3.734, 6.511, 6.539], [7.985, 2.053, 2.879], [5.292, 10.072, 10.156], [1.63, 3.4, 0.222], [0.453, 5.764, 0.621], [8.626, 5.917, 1.758], [0.443, 10.15, 5.658], [7.104, 1.727, 8.464], [2.348, 9.97, 0.235], [2.48, 5.339, 8.804], [2.762, 1.339, 6.038], [1.72, 4.79, 4.65], [10.255, 6.769, 3.588], [0.527, 6.207, 6.984], [2.017, 7.197, 4.678], [6.432, 5.895, 5.881], [4.337, 0.601, 1.93], [9.22, 7.624, 9.826], [0.09, 0.879, 2.212], [5.161, 9.008, 4.859], [2.824, 5.819, 1.708], [8.055, 3.899, 7.271], [7.102, 7.538, 3.472], [9.373, 1.328, 6.824], [6.192, 2.258, 0.634], [1.476, 0.651, 8.072], [7.259, 4.201, 10.034], [7.52, 4.774, 3.609], [5.006, 0.287, 7.392], [5.055, 4.915, 8.37], [7.396, 8.343, 6.05], [1.324, 3.309, 6.958], [1.466, 9.579, 3.146], [4.003, 4.191, 5.703], [1.015, 7.953, 1.43], [5.407, 3.328, 2.735], [4.625, 6.414, 3.947], [5.725, 5.778, 1.479], [9.966, 4.642, 8.93], [1.32, 7.687, 9.069], [2.713, 2.989, 2.833], [9.719, 8.708, 7.394], [4.164, 3.893, 0.365], [8.819, 8.672, 1.548], [9.275, 2.793, 0.389], [7.508, 9.305, 8.663], [5.428, 7.691, 8.129]], "Ta": [[8.95, 9.86, 6.149], [3.604, 7.397, 8.285]]}}, "run_times": ["melt and quench on the learned potential PET-MAD-S 1.6 (with VASP's single points, to correct its pressure), 6 runs (102 atoms): 7,473 to 7,563 s each on 4 vCPUs (AMD EPYC).", "r²SCAN+rVV10 relaxation in VASP, 6 runs (102 atoms): 227 to 491 s each on 16 vCPUs (AMD EPYC).", "r²SCAN response to a field in VASP, 4 runs (102 atoms): 699 to 1,402 s each on 16 vCPUs (AMD EPYC).", "r²SCAN+rVV10 force constants in VASP, 4 runs (102 atoms): 402 to 657 s each on 16 vCPUs (AMD EPYC).", "r²SCAN+rVV10 elastic constants in VASP, 6 runs (102 atoms): 516 to 1,058 s each on 16 vCPUs (AMD EPYC, Intel Xeon).", "HSE06 levels in VASP, 4 runs (102 atoms): 90 to 175 s each on 16 vCPUs (AMD EPYC).", "r²SCAN optical spectrum in VASP, 4 runs (102 atoms): 460 to 965 s each on 16 vCPUs (AMD EPYC, Intel Xeon)."]}